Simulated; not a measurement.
{"formula": "RbTa(AsO4)2", "space_group": "C2/m", "property": "orbital make-up of the electronic states", "method": {"name": "r²SCAN, with Löwdin's projections of the states", "program": "our DFT code", "known_error": "In our tests on 61 crystals, our DFT code and VASP agreed within 0.05 eV on a centre and 1 point on a share nine times in ten, but another choice of orbitals often changes a share by 10 to 60% of itself, and typically moves a centre by 0.1 eV, or by 0.3 for an early metal's d and 0.7 for a metal's p."}, "notes": ["Our DFT code projects the states on free atoms' orbitals, made orthogonal by Löwdin's method, and our own script averages over energy, so counts and shares are approximate.", "A shell's centre is the mean energy of the middle 80% of its filled states, over all its element's atoms, and its marks are the means around their 10% and 90% points. Its count includes its share of the bonds, so a formally empty shell has one too.", "What a shell has below the lowest energy that is counted, as in the 2s bands of N, O and F, is left out, so its count can be short.", "Energies are from the valence-band top, and states are counted down to −12 eV, or −17 for Rb 4p and As 4s. A shell may have gaps between its marks, so its centre is a mean and needn't be a level. Weight in a distant band can pull a mark far out, and the centre too.", "The shares of the highest filled and the lowest empty state are means over any states that are degenerate with them. Those within 0.3 eV can differ, since a flatter band nearby can outweigh that state.", "The rest of the states lies in shells that aren't named, such as most elements' outer s, or in no orbital, as between the atoms. Most metals' empty p shells aren't projected on, so their neighbours' counts and shares take in part of that weight.", "These states are calculated without spin–orbit coupling, which would split Rb 4p and Ta 5d.", "The remaining notes are on the crystal's structure and ground state.", "In a wide-gap oxide of Ti, V, Nb, Ta, Mo or W, the gap in r²SCAN is typically 0 to 15% below the measured edge of absorption, by our tests."], "structure": {"cell": {"a": 8.721, "b": 5.465, "c": 8.485, "beta": 94.25}, "sites": [["Rb", "2a", 0, 0, 0], ["Ta", "2c", 0, 0, 0.5], ["As", "4i", 0.365, 0, 0.7036], ["O", "4i", 0.2203, 0, 0.5569], ["O", "4i", 0.3141, 0, 0.8838], ["O", "8j", 0.025, 0.2522, 0.3365]], "relaxed_in": "r²SCAN", "starting_structure": "a calculated one, made by putting other elements into a structure from the Materials Project or the Crystallography Open Database and relaxing it with the learned potential PET-OMat"}, "values": {"filled_shells": {"Rb 4p": {"electrons_per_atom": 6.0, "centre_eV": -7.7, "lower_mark_eV": -7.8, "upper_mark_eV": -7.6}, "Ta 5d": {"electrons_per_atom": 2.3, "centre_eV": -4.22, "lower_mark_eV": -7.6, "upper_mark_eV": -2.1}, "As 4s": {"electrons_per_atom": 0.5, "centre_eV": -8.49, "lower_mark_eV": -9.1, "upper_mark_eV": -5.2}, "As 4p": {"electrons_per_atom": 1.2, "centre_eV": -4.54, "lower_mark_eV": -6.5, "upper_mark_eV": -1.3}, "O 2p": {"electrons_per_atom": 4.9, "centre_eV": -2.32, "lower_mark_eV": -6.1, "upper_mark_eV": -0.3}}, "shares_within_0.3_eV_of_the_valence_band_top_percent": {"O 2p": 96, "As 4p": 2, "the rest": 2}, "shares_within_0.3_eV_of_the_conduction_band_bottom_percent": {"Ta 5d": 59, "O 2p": 16, "As 4s": 14, "As 4p": 2, "the rest": 10}, "shares_of_the_highest_filled_state_percent": {"O 2p": 98, "As 4p": 1, "the rest": 1}, "shares_of_the_lowest_empty_state_percent": {"Ta 5d": 58, "As 4s": 15, "O 2p": 14, "As 4p": 2, "the rest": 10}}, "ground_state": {"method": "r²SCAN", "program": "our DFT code", "energy_above_hull_meV_per_atom": 0, "magnetic_order": "none"}, "notes_on_the_results": {"notes": ["The highest energy at which Rb 4p holds most of the states is −7.52 eV, and the next band begins 1.10 eV above that."]}, "run_times": {"this_property": ["Our DFT code, r²SCAN single point with density of states (12 atoms, 108 k-points, 1,008-point k-mesh for the density of states): 37 s on 16 vCPUs (Intel Xeon)."]}}